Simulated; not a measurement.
{"step": "Co(tmeda)* → Co* + tmeda*", "covered_by": "Co*, 3 in the cell, or 2.7 a nm²", "abbreviations": {"tmeda": "tetramethylethylenediamine, C6H16N2"}, "face": "CoSi₂(111)", "about": "Part of a network of reactions for the thermal atomic layer deposition of CoSi2 on itself. The slab was cut from the crystal at rev-vdW-DF2's lattice (a = 5.349 Å), and is 10.7 Å thick, with its lowest 50% of atoms held and Si outermost. In rev-vdW-DF2 it had the lowest surface energy of 18 endings of 9 low-index faces that aren't polar, each in its smallest cell, at chemical potentials midway between those of the film's equilibria with its two neighbouring solids. In rev-vdW-DF2's tests of this slab with Cl, CO and an adatom, a finer k-mesh than the energies' moved an energy of adsorption by up to 0.02 eV (1.6%), a wider cell (where the site was the same) by 0.01 eV (1.2%), and more held layers by 0.09 eV (7.5%), where the percentages are of those energies' mean size.", "method": "Plane-wave PAW DFT in our DFT code. rev-vdW-DF2 made the structures and vibrations, from starts that learned potentials proposed, and r²SCAN+rVV10, optB88-vdW and RPBE are single points on those structures. optB88-vdW is close kin to rev-vdW-DF2, so their agreement shows little. RPBE has no dispersion, so it binds large fragments too weakly, to the slab and to each other. A star marks what is adsorbed. Energies are electronic, with no zero-point energy unless they say so. PET-MAD ran with D3 dispersion. The slab is Co36Si72, with its lowest 54 atoms held, in a cell of 1.12 nm² by 30 Å, with a dipole correction. Its k-mesh is 2×2 shifted for structures and 3×3 shifted for energies, which are extrapolated from a Gaussian smearing of 0.2 eV. Each energy had a search for lower electronic states. rev-vdW-DF2's also tested for a magnet, and the other methods have spin only where it found one. But r²SCAN+rVV10, which favours magnets, was tried with spin on this layer in any case. In a bond or a structure the slab's atoms are marked (s) and the layer's (l), and z is from the slab's highest atom under the layer alone. Atoms count as bonded within 1.22 times the sum of their covalent radii plus 0.1 Å, and hollows of different stacking aren't told apart. Wavenumbers are with the slab held still, so by the reduced mass the stretch of a bond to one of its atoms is too low, by up to about half where that atom is much the lighter. The layer is held still too, so the stretch of a heavy atom's bond to one of its light atoms can be several times too low. The layer serves as the surface. Its atoms stay near their places in the lowest arrangement found in which all touch the slab, and none of the slab's moves by over about 1.8 Å. Each energy is taken against that layer alone. Whatever the equation names is added to the whole layer. Whether such a layer would form, or last at a process's temperature, isn't tested here. Each reactant and product is at its lowest found, in a cell of its own with the whole layer.", "the_layer_alone_in_rev-vdW-DF2": {"copies_by_their_bonds": {"Co to 3 Co and 4 Si": 3}}, "search": "The learned potential PET-MAD began 32 scans, and refined the lowest. Another search began from a low pose of Co(tmeda)* that DFT had relaxed. DFT tried only the lowest few paths, and a lower one may exist. Moves between sites are taken to be faster than the step.", "known_errors": ["Against 15 barriers of small molecules on Ru, Rh, Ir and NiAl, derived from measurements (three are those of functionals that match molecular beams, one of them RPBE), the mean absolute error was 0.41 eV (46% of the mean size) in rev-vdW-DF2, 0.50 (55%) in r²SCAN+rVV10, 0.35 (39%) in optB88-vdW and 0.16 (18%) in RPBE. On average rev-vdW-DF2 put the 7 from the gas 0.56 eV (77%) too low, the 5 splittings on the surface 0.29 eV (31%) too low and the 3 recombinations 0.28 eV (22%) too high. In rev-vdW-DF2, 29 differences between them of over 0.2 eV (0.87 on average) were 58% off, and 86% had the right sign. So rev-vdW-DF2 missed our pass mark (0.2 eV and 25%, with differences under 50% off and 85% right in sign). RPBE met it. Trends between faces are barely tested. No measured case had a halogen, a precursor or a large ligand, or was on Mo or a silicide.", "In all 26 whole reactions that were checked against tabulated enthalpies (of metal halides, carbonyls and RuO₄), all four methods put the way from the gaseous precursor to the film too far uphill, by a mean 1.6 to 1.9 eV a molecule (47% to 57% of the mean size). Their spread doesn't show this error, and how it's shared among the steps is unknown.", "That check is of clean faces. Among spectators only two values were checked, water's binding among O on Ru and CO's barrier to burning among O on Rh (with 0.44 of a layer, against the measured 0.5), and the mean absolute error was 0.18 eV (20% of the mean size) in rev-vdW-DF2, 0.33 (37%) in r²SCAN+rVV10, 0.18 (21%) in optB88-vdW and 0.27 (30%) in RPBE. These are too few for a pass.", "A lower arrangement may exist. A fragment that is no step's reactant has seldom had such a start.", "Of 161 random states and tops on covered faces, a search twice as long from another seed found one lower by over 0.1 eV for 29 (18%), by 1.12 eV at most, and only a higher one for 25. It found one for 1 of the 2 that had none.", "In 14 random cases with no spin in the narrower cells, VASP's r²SCAN+rVV10 gave the saddles' heights over their two ends within 0.008 eV of this program's on average (1.0% of their mean size), and 0.04 eV at worst."], "top_above_the_reactants_eV": {"covered": {"rev-vdW-DF2": 0.96, "r²SCAN+rVV10": 1.1, "optB88-vdW": 0.97, "RPBE": 0.87, "range": "0.23 eV, 24% of their mean size (0.14 eV without RPBE)"}, "clean": {"rev-vdW-DF2": 0.61, "r²SCAN+rVV10": 0.47, "optB88-vdW": 0.6, "RPBE": 0.51}}, "top_above_the_products_eV": {"covered": {"rev-vdW-DF2": 0.94, "r²SCAN+rVV10": 1.08, "optB88-vdW": 0.92, "RPBE": 0.9, "range": "0.18 eV, 19% of their mean size (0.16 eV without RPBE)"}, "clean": {"rev-vdW-DF2": 0.48, "r²SCAN+rVV10": 0.54, "optB88-vdW": 0.44, "RPBE": 0.27}}, "reaction_energy_eV": {"covered": {"rev-vdW-DF2": 0.03, "r²SCAN+rVV10": 0.02, "optB88-vdW": 0.04, "RPBE": -0.03, "range": "0.07 eV, of values near zero (0.02 eV without RPBE)", "signs": "too near zero to tell"}, "clean": {"rev-vdW-DF2": 0.13, "r²SCAN+rVV10": -0.07, "optB88-vdW": 0.16, "RPBE": 0.24}}, "rates": {"about": "By transition-state theory, at kT/h over the highest in free energy of the top and the two sides, with no tunnelling, diffusion or count of equivalent paths. Where two fragments meet, a constant is per site, and is to be multiplied by both coverages. The adsorbate's atoms vibrate harmonically on a rigid slab, with imaginary modes and those under 50 cm⁻¹ raised to that, which understates the entropy of what is loosely bound. They leave out the layer's own vibrations and the entropy of its arrangements.", "°C": [200, 300, 400], "forward": {"rev-vdW-DF2_zero_point_change_to_the_top_eV": -0.07, "rev-vdW-DF2_prefactor_over_the_top_at_300_°C_per_s": "1.2e+13", "log10_rate_constant_per_s": {"rev-vdW-DF2": [3.5, 5.2, 6.4], "r²SCAN+rVV10": [2.0, 4.0, 5.4], "optB88-vdW": [3.5, 5.2, 6.4], "RPBE": [4.5, 6.0, 7.1], "range": [2.5, 2.0, 1.7], "range_without_RPBE": [1.5, 1.2, 1.0]}}, "backward": {"rev-vdW-DF2_zero_point_change_to_the_top_eV": -0.07, "rev-vdW-DF2_prefactor_over_the_top_at_300_°C_per_s": "1.4e+13", "log10_rate_constant_per_s": {"rev-vdW-DF2": [3.9, 5.5, 6.7], "r²SCAN+rVV10": [2.3, 4.2, 5.6], "optB88-vdW": [4.0, 5.6, 6.8], "RPBE": [4.3, 5.9, 7.0], "range": [2.0, 1.7, 1.4], "range_without_RPBE": [1.7, 1.4, 1.2]}}}, "in_rev-vdW-DF2": {"apart": {"Co(tmeda)*": "Co to 3 Co and 4 Si; N to 1 Co", "Co*": "Co to 3 Co and 4 Si", "tmeda*": "N to 1 Co (×2)"}, "along_the_path": {"top": {"eV_against_the_top_on_the_structures_mesh": 0.0, "parting_Co1–C7_Å": 2.45, "bonded": "Co to 3 Co and 4 Si; N to 1 Co"}, "after": {"eV_against_the_top_on_the_structures_mesh": -0.29, "parting_Co1–C7_Å": 3.4, "bonded": "Co to 3 Co and 4 Si; N to 1 Si; N to 1 Co"}}, "at_the_top": {"bonds_to_the_slab_Å": {"Co1–Si(s)": [2.22, 2.25, 2.28, 2.32], "Co1–Co(s)": [2.53, 2.54, 2.64], "N17–Co(l)": [2.15]}, "own_bonds_Å": {"C2–N6": 1.46, "N6–C7": 1.45, "N6–C11": 1.46, "C11–C14": 1.52, "C14–N17": 1.5, "N17–C18": 1.49, "N17–C22": 1.48}, "bader_charge_e": -0.2, "bader_charges_e": {"Co1": -0.26, "C2": 0.32, "N6": -0.96, "C7": 0.26, "C11": 0.34, "C14": 0.29, "N17": -0.92, "C18": 0.28, "C22": 0.29}, "work_function_eV": {"the_layer_alone": 4.92, "with_it": 3.38}, "wavenumbers_cm-1": "37i 54 64 71 109 125 157 196 200 204 216 228 242 252 272 313 345 348 372 412 435 461 475 545 760 784 891 946 968 997 1008 1023 1057 1070 1086 1112 1123 1154 1189 1208 1239 1281 1310 1333 1355 1372 1383 1400 1408 1410 1418 1424 1427 1433 1440 1440 1444 1459 1474 2735 2827 2833 2849 2876 2877 2885 2895 2968 2974 2984 2986 3006 3009 3030 3033", "moment_of_the_cell_μB": {"the_layer_alone": 2.09, "with_it": 0}, "structure_Å": "Co1 0.00 0.00 0.22; C2 -1.86 -2.42 2.81; H3 -1.96 -3.51 2.73; H4 -2.25 -2.09 3.80; H5 -2.47 -1.97 2.01; N6 -0.47 -2.03 2.63; C7 -0.30 -0.58 2.58; H8 -0.50 -0.08 3.55; H9 0.74 -0.33 2.28; H10 -1.04 -0.15 1.87; C11 0.40 -2.65 3.63; H12 -0.16 -2.78 4.58; H13 1.21 -1.95 3.87; C14 0.98 -4.00 3.24; H15 1.20 -4.55 4.18; H16 0.25 -4.59 2.66; N17 2.25 -3.98 2.44; C18 2.81 -5.35 2.53; H19 3.06 -5.58 3.59; H20 2.06 -6.08 2.18; H21 3.71 -5.43 1.91; C22 3.25 -3.09 3.09; H23 3.01 -2.03 2.92; H24 4.23 -3.28 2.62; H25 3.32 -3.30 4.17; Si(s) 0.12 -0.11 -2.00; Co(s) 1.97 -1.19 -1.07; Co(s) 0.07 2.14 -1.13; Co(s) -1.81 -1.18 -1.11; Si(s) 0.03 -2.29 -0.14; Si(s) -1.88 1.07 -0.41; Si(s) 1.95 1.11 -0.23; Co(l) 1.93 -3.47 0.38"}}, "notes": ["The equation's Co* is a further atom on the whole layer, which is often bound more weakly than the layer's own, and its coverage isn't the layer's."], "doubts": ["Some of these results are doubtful; see the notes after them."], "notes_on_the_results": {"doubts": ["Co(tmeda)* has a moment in r²SCAN+rVV10 that differs from rev-vdW-DF2's by over 2 μB, so that energy may include the slab's own magnetism.", "Co* has a moment in r²SCAN+rVV10 that differs from rev-vdW-DF2's by over 2 μB, so that energy may include the slab's own magnetism.", "tmeda* has a moment in r²SCAN+rVV10 that differs from rev-vdW-DF2's by over 2 μB, so that energy may include the slab's own magnetism.", "The top has a moment in r²SCAN+rVV10 that differs from rev-vdW-DF2's by over 2 μB, so that energy may include the slab's own magnetism.", "The layer alone has a moment in r²SCAN+rVV10 that differs from rev-vdW-DF2's by over 2 μB, so that energy may include the slab's own magnetism.", "Another path has a saddle in rev-vdW-DF2, at +0.30 eV from this top."]}, "run_times": ["a search for a fragment's layers with the learned potential PET-MAD (134 atoms): 1,951 s on 16 vCPUs (AMD EPYC).", "anneals by molecular dynamics, and relaxations with a learned potential, and not DFT (111 atoms): 130 s on one shared H100.", "relaxations with a learned potential, and not DFT (111 atoms): 1 s on one shared H100.", "rev-vdW-DF2 relaxation of a slab in our DFT code, 4 runs (111 atoms): 143 to 246 s each on 16 vCPUs (AMD EPYC).", "rev-vdW-DF2 single point on a slab in our DFT code, with a search for lower electronic states, 2 runs (111 atoms): 543 to 861 s each on 32 vCPUs (AMD EPYC, Intel Xeon).", "a search for a fragment's poses with the learned potential PET-MAD (136 atoms): 1,387 s on 16 vCPUs (AMD EPYC).", "a search for a step's saddles with the learned potential PET-MAD, 2 runs (136 atoms): 2,752 to 3,842 s each on 16 vCPUs (Intel Xeon).", "rev-vdW-DF2 search for a saddle and its ends in our DFT code, with the learned potential PET-MAD choosing the steps, 2 runs (136 atoms): 1,758 to 2,660 s each on 16 vCPUs (AMD EPYC, Intel Xeon).", "r²SCAN+rVV10 single point on a slab in our DFT code, with a search for lower electronic states, 2 runs (111 to 136 atoms): 381 to 1,601 s each on 32 vCPUs (AMD EPYC, Intel Xeon).", "optB88-vdW single point on a slab in our DFT code, with a search for lower electronic states (111 atoms): 304 s on 32 vCPUs (Intel Xeon).", "RPBE single point on a slab in our DFT code, with a search for lower electronic states (111 atoms): 475 s on 32 vCPUs (Intel Xeon).", "rev-vdW-DF2 single point on a slab in our DFT code, with a search for lower electronic states, 2 runs (111 to 136 atoms): 945 to 1,125 s each on 16 vCPUs (Intel Xeon).", "r²SCAN+rVV10 single point on a slab in our DFT code, with a search for lower electronic states (136 atoms): 273 s on 16 vCPUs (Intel Xeon).", "optB88-vdW single point on a slab in our DFT code, with a search for lower electronic states (136 atoms): 117 s on 16 vCPUs (AMD EPYC).", "RPBE single point on a slab in our DFT code, with a search for lower electronic states (136 atoms): 126 s on 16 vCPUs (Intel Xeon).", "rev-vdW-DF2 force constants of an adsorbate by finite differences in our DFT code, 5 runs (136 atoms): 474 to 1,244 s each on 16 vCPUs (AMD EPYC, Intel Xeon)."]}